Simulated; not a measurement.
{"material": "amorphous SiO₂/largely crystalline HfO₂ with an oxide layer of Th, at 10.9×10¹⁴ cations/cm²", "family": "thinner and thicker dipole layers between amorphous silica and largely crystalline hafnia", "design": {"dopant": "Th", "codopant": null, "share": 50, "cations": 12}, "added_cations_1e14_per_cm2": {"Th": 10.88}, "method": "Learned potentials made this structure. NEP89 quenched the two films, and PET-MAD relaxed them, and then, with every mass set to 25 u, melted the middle of the stack at 5000 K, held it at 3200 K for 4.5 ps, cooled it to 1400 K in 9 ps and then to 100 K, and relaxed it. r²SCAN at 500 eV (PAW, Γ point, dipole correction) then relaxed it for up to 12 steps, towards 0.12 eV/Å. Atoms tagged 0 stayed where the potentials put them, and those tagged 2 moved as one body. The undoped stacks' and crystalline oxides' values were calculated beforehand in the DFT code, with the same PAW files. A threshold shift is the vacuum step of a blank, which is the same stack with a layer of HfO₂, less this stack's. The blank's layer has as many cations as this one. What HSE06 adds to the blank is taken from a blank with eight. No cell was tested for whether bonds still join the silica to the hafnia.", "check_against_measurements": "At this dose the method failed its check. With La, Al and Y, mean shifts from the blank were 0.37 V off, where predicting no shift gives 0.29, though the three came out in the measured order. From the stack with no layer, which wasn't the check's zero, they were 0.20 V off. The measured values were interpolated or scaled from other doses, and the other elements and quantities are unchecked at this one. No measured shift was compared for Th.", "limits": "There is no silicon channel, gate metal or fixed charge, and the layer was put at the interface by hand. The potentials have no explicit long-range electrostatics. PET-MAD's energies favour large dipoles more than r²SCAN's do, so it probably exaggerates differences between layers. The slab's free faces can set its gap. The melt's height is fixed by an assumed volume for each oxide, which the added thickness mostly repeats.", "note": "This is one small glass. Its step scatters from glass to glass by 0.6 to 1.2 V, depending on the layer, so only the mean of many is a prediction. A state's shares are as the DFT code divides it among the atoms, and another division would give other shares.", "zero_of_the_shifts": "The blank only adds HfO₂ to HfO₂, which should shift nothing, yet its vacuum step lies 0.41 ± 0.05 V from that of the stack with no layer, for an unknown cause. So the zero of these shifts is unsure by about that much, and those from the blank were mostly more negative than the measured ones.", "threshold_shift_of_all_cells_V": {"mean": -0.515, "standard_error": 0.069, "cells": 127, "mean_from_the_stack_with_no_layer": -0.105}, "r2SCAN": {"vacuum_step_hafnia_less_silica_eV": -1.437, "slab_gap_eV": 4.022, "highest_filled_state_shares": {"O": 0.93, "Si": 0.0, "Hf": 0.02, "Th": 0.04}, "lowest_empty_state_shares": {"O": 0.39, "Si": 0.0, "Hf": 0.6, "Th": 0.0}, "threshold_shift_V": -0.885, "largest_force_left_eV_per_angstrom": 0.067, "dopants": {"Th": {"effective_coordination_number": 6.12, "oxygen_bond_angstrom": 2.358, "share_of_its_oxygens_on_Si": 0.37, "share_of_its_oxygens_on_Hf": 0.44}}, "Si_O_Si_bridges": 41, "oxygens_on_one_Si": 14, "O_O_bonds": 0}, "structure_from_the_learned_potentials": {"cell_angstrom": [10.5, 10.5, 31.0], "elements": "O O O O O Si Si O Si Si Si Si O O O O O O Si O O O Si O Si Si O Si Si O O O O O O Si O O O O Si O O O O Si Si Si O O O Si Si Si O O O O O O O Si O O O Si O O Si Si O O Hf Hf O Hf Hf O Hf O O O O O Hf O O O O Hf O O Hf Hf Hf Hf Hf O Hf O O Hf Hf O O O O O O O O Hf O O Hf O Hf O O O O O Hf O O Hf O O O O O Hf O O O O Hf O Hf O O O Hf O O Th O O O Th Th Th O Th O O Th O O O O O O O O O O Th Th Th Th Th O O O O O O Th O", "tags": "111000101010110100111100010011000101110011101011010100111101110001110000212121122211121111122121111122212111222222222221211111122122211121121222111111111111111111111111111111111111", "positions_angstrom": [[7.492, 0.674, 9.86], [1.128, 7.938, 9.435], [0.903, 8.542, 12.081], [3.056, 2.138, 5.183], [9.836, 2.84, 7.476], [6.588, 8.017, 8.433], [9.352, 6.055, 12.347], [6.633, 6.939, 7.229], [2.698, 8.221, 9.165], [5.746, 5.693, 6.741], [7.283, 3.775, 12.927], [9.728, 3.36, 5.922], [9.633, 9.793, 10.373], [1.184, 0.677, 11.605], [7.892, 8.933, 8.278], [9.668, 10.127, 13.044], [4.562, 0.267, 6.35], [6.863, 2.815, 7.416], [4.927, 7.1, 10.776], [8.214, 8.749, 15.022], [6.941, 2.545, 11.87], [6.221, 7.234, 9.801], [1.737, 2.535, 6.017], [1.404, 1.349, 7.093], [3.181, 6.99, 6.596], [0.642, 6.412, 9.814], [0.522, 5.616, 8.425], [4.098, 9.515, 7.217], [0.145, 9.898, 11.679], [1.969, 7.321, 18.105], [2.936, 9.624, 8.369], [5.341, 8.984, 8.106], [10.031, 4.957, 6.047], [0.613, 1.963, 9.52], [1.696, 6.51, 6.195], [9.38, 8.754, 13.927], [10.323, 5.601, 13.547], [1.93, 3.553, 18.231], [3.284, 7.019, 8.231], [5.412, 4.876, 8.102], [1.141, 2.252, 11.03], [8.05, 5.067, 12.226], [7.35, 0.917, 16.214], [1.871, 3.975, 6.785], [3.496, 9.45, 12.938], [6.883, 3.196, 5.821], [2.927, 4.82, 11.324], [8.762, 0.865, 17.001], [3.531, 8.483, 6.094], [8.249, 3.154, 14.106], [0.426, 2.668, 5.061], [5.028, 9.605, 12.524], [5.512, 3.273, 8.216], [0.095, 1.511, 8.049], [8.765, 7.544, 12.899], [2.798, 5.199, 12.88], [9.877, 6.311, 10.812], [9.565, 7.76, 17.354], [6.562, 4.777, 5.692], [2.545, 3.223, 11.018], [0.227, 8.29, 14.748], [8.596, 10.177, 9.159], [9.449, 0.382, 7.951], [4.343, 6.039, 6.016], [8.344, 2.953, 5.214], [6.366, 1.511, 10.73], [5.587, 2.526, 9.683], [5.475, 7.948, 12.103], [0.892, 5.282, 6.887], [4.426, 1.811, 5.974], [4.299, 2.592, 7.397], [5.72, 2.302, 5.126], [7.385, 1.766, 25.509], [0.22, 8.261, 21.851], [2.132, 0.623, 25.928], [0.397, 2.8, 21.81], [3.884, 1.773, 25.508], [5.714, 9.492, 22.188], [9.213, 5.498, 20.654], [2.129, 5.876, 25.936], [0.381, 3.026, 23.93], [9.132, 8.316, 25.878], [5.594, 4.134, 22.216], [0.277, 4.125, 20.294], [5.666, 0.23, 20.289], [5.636, 0.622, 25.932], [2.086, 1.554, 21.725], [0.335, 9.587, 20.329], [1.87, 0.04, 18.372], [7.347, 2.76, 21.798], [10.072, 0.675, 16.031], [0.379, 5.551, 24.122], [3.88, 7.026, 25.506], [4.074, 8.186, 21.847], [9.132, 9.684, 24.4], [3.89, 2.871, 18.186], [7.431, 8.081, 21.796], [3.846, 4.044, 20.058], [10.455, 3.27, 18.312], [7.757, 6.832, 19.97], [9.13, 5.874, 25.939], [0.381, 1.769, 25.509], [5.633, 9.687, 24.403], [5.536, 1.659, 21.857], [5.632, 5.878, 25.936], [0.468, 6.739, 20.616], [5.831, 10.135, 18.26], [9.15, 1.659, 22.011], [7.384, 0.301, 24.111], [5.631, 3.064, 25.883], [9.133, 3.061, 25.892], [2.131, 9.69, 24.4], [2.128, 8.317, 25.872], [0.381, 8.277, 23.919], [7.382, 7.023, 25.508], [0.381, 0.304, 24.114], [9.131, 4.433, 24.417], [7.391, 3.024, 23.93], [5.628, 8.319, 25.878], [5.835, 8.268, 16.235], [3.882, 8.278, 23.92], [8.732, 2.376, 17.632], [2.218, 0.082, 20.288], [2.132, 4.09, 22.252], [2.136, 9.118, 22.179], [9.1, 0.339, 20.421], [7.411, 9.37, 20.212], [7.386, 8.273, 23.922], [3.881, 5.55, 24.123], [3.721, 1.4, 16.944], [3.885, 0.304, 24.116], [5.632, 4.438, 24.414], [2.134, 3.064, 25.884], [8.948, 10.289, 18.213], [5.375, 2.423, 15.23], [7.63, 4.171, 20.356], [0.38, 7.025, 25.506], [9.21, 4.211, 22.305], [3.829, 2.839, 21.748], [9.13, 0.618, 25.93], [9.089, 9.512, 22.209], [7.384, 5.55, 24.122], [2.129, 4.437, 24.412], [3.884, 3.026, 23.926], [5.458, 0.306, 11.448], [3.845, 7.008, 16.831], [5.91, 9.681, 13.871], [3.986, 4.626, 16.794], [4.406, 6.598, 14.619], [2.28, 7.65, 13.688], [5.73, 5.417, 20.147], [7.006, 3.454, 16.253], [7.706, 5.769, 15.774], [0.011, 2.405, 14.241], [0.124, 2.958, 12.048], [5.782, 6.959, 21.861], [7.358, 8.303, 18.061], [1.88, 5.738, 10.557], [9.792, 5.149, 18.353], [4.415, 5.543, 10.934], [10.408, 3.719, 16.136], [3.644, 8.065, 10.467], [3.922, 1.505, 19.852], [0.026, 1.719, 19.833], [3.92, 9.468, 20.308], [5.499, 6.889, 18.47], [5.846, 3.44, 18.158], [2.021, 5.562, 19.628], [10.103, 5.966, 15.975], [6.576, 7.25, 14.307], [0.844, 9.222, 17.091], [3.756, 4.078, 14.635], [2.101, 2.644, 14.388], [7.373, 1.421, 20.19], [9.067, 6.935, 22.15], [2.862, 8.864, 15.809], [1.881, 6.199, 15.487], [6.024, 4.494, 13.689], [5.154, 0.108, 15.993], [3.514, 6.636, 20.784]]}, "structure_after_r2SCAN": {"cell_angstrom": [10.5, 10.5, 31.0], "elements": "O O O O O Si Si O Si Si Si Si O O O O O O Si O O O Si O Si Si O Si Si O O O O O O Si O O O O Si O O O O Si Si Si O O O Si Si Si O O O O O O O Si O O O Si O O Si Si O O Hf Hf O Hf Hf O Hf O O O O O Hf O O O O Hf O O Hf Hf Hf Hf Hf O Hf O O Hf Hf O O O O O O O O Hf O O Hf O Hf O O O O O Hf O O Hf O O O O O Hf O O O O Hf O Hf O O O Hf O O Th O O O Th Th Th O Th O O Th O O O O O O O O O O Th Th Th Th Th O O O O O O Th O", "tags": "111000101010110100111100010011000101110011101011010100111101110001110000212121122211121111122121111122212111222222222221211111122122211121121222111111111111111111111111111111111111", "positions_angstrom": [[7.5, 0.699, 9.81], [1.107, 7.956, 9.376], [0.98, 8.62, 11.992], [3.056, 2.138, 5.183], [9.836, 2.84, 7.476], [6.588, 8.017, 8.433], [9.363, 6.079, 12.269], [6.633, 6.939, 7.229], [2.68, 8.226, 9.152], [5.746, 5.693, 6.741], [7.298, 3.801, 12.83], [9.728, 3.36, 5.922], [9.635, 9.829, 10.372], [1.098, 0.796, 11.689], [7.892, 8.933, 8.278], [9.677, 10.116, 13.046], [4.562, 0.267, 6.35], [6.863, 2.815, 7.416], [4.906, 7.084, 10.723], [8.277, 8.664, 15.027], [6.948, 2.565, 11.797], [6.22, 7.23, 9.788], [1.737, 2.535, 6.017], [1.404, 1.349, 7.093], [3.181, 6.99, 6.596], [0.637, 6.442, 9.79], [0.522, 5.616, 8.425], [4.098, 9.515, 7.217], [0.144, 9.939, 11.67], [1.953, 7.181, 17.886], [2.936, 9.624, 8.369], [5.341, 8.984, 8.106], [10.031, 4.957, 6.047], [0.634, 1.935, 9.5], [1.696, 6.51, 6.195], [9.411, 8.719, 13.906], [10.353, 5.632, 13.438], [1.999, 3.371, 18.009], [3.284, 7.019, 8.231], [5.412, 4.876, 8.102], [1.123, 2.329, 10.985], [8.04, 5.121, 12.146], [7.484, 0.876, 15.935], [1.871, 3.975, 6.785], [3.595, 9.523, 12.966], [6.883, 3.196, 5.821], [2.933, 4.833, 11.258], [8.839, 0.796, 16.798], [3.531, 8.483, 6.094], [8.301, 3.172, 13.963], [0.426, 2.668, 5.061], [5.101, 9.601, 12.454], [5.512, 3.273, 8.216], [0.095, 1.511, 8.049], [8.789, 7.572, 12.821], [2.887, 5.196, 12.812], [9.843, 6.357, 10.735], [9.666, 7.634, 17.24], [6.562, 4.777, 5.692], [2.543, 3.253, 10.924], [0.291, 8.243, 14.647], [8.596, 10.181, 9.149], [9.449, 0.382, 7.951], [4.343, 6.039, 6.016], [8.344, 2.953, 5.214], [6.372, 1.514, 10.679], [5.564, 2.527, 9.666], [5.444, 7.914, 12.057], [0.892, 5.282, 6.887], [4.426, 1.811, 5.974], [4.299, 2.592, 7.397], [5.72, 2.302, 5.126], [7.513, 1.616, 25.23], [0.341, 8.126, 21.571], [2.26, 0.472, 25.65], [0.515, 2.638, 21.56], [4.012, 1.622, 25.23], [5.833, 9.34, 21.925], [9.33, 5.369, 20.42], [2.257, 5.726, 25.658], [0.509, 2.875, 23.651], [9.26, 8.165, 25.599], [5.725, 3.992, 21.937], [0.372, 3.952, 20.056], [5.79, 0.109, 20.011], [5.764, 0.472, 25.653], [2.208, 1.421, 21.497], [0.452, 9.408, 20.002], [2.107, -0.063, 18.154], [7.468, 2.623, 21.529], [10.198, 0.651, 15.896], [0.507, 5.401, 23.843], [4.007, 6.876, 25.228], [4.206, 8.03, 21.552], [9.26, 9.533, 24.121], [3.977, 2.759, 17.988], [7.541, 7.937, 21.51], [3.939, 3.932, 19.842], [10.54, 3.111, 18.105], [7.877, 6.682, 19.727], [9.257, 5.724, 25.661], [0.509, 1.618, 25.231], [5.761, 9.537, 24.125], [5.659, 1.514, 21.598], [5.759, 5.728, 25.657], [0.614, 6.552, 20.442], [5.921, 10.147, 17.984], [9.276, 1.511, 21.758], [7.512, 0.15, 23.833], [5.759, 2.914, 25.605], [9.261, 2.91, 25.613], [2.259, 9.539, 24.121], [2.256, 8.167, 25.594], [0.509, 8.127, 23.641], [7.51, 6.873, 25.23], [0.509, 0.154, 23.835], [9.259, 4.283, 24.138], [7.519, 2.873, 23.652], [5.756, 8.168, 25.6], [5.872, 8.252, 16.042], [4.01, 8.128, 23.642], [8.768, 2.257, 17.527], [2.352, -0.049, 20.06], [2.25, 3.968, 21.991], [2.26, 8.982, 21.902], [9.212, 0.193, 20.173], [7.509, 9.237, 19.925], [7.514, 8.122, 23.643], [4.009, 5.4, 23.845], [3.735, 1.43, 16.619], [4.013, 0.154, 23.837], [5.76, 4.288, 24.135], [2.262, 2.913, 25.605], [9.035, 10.174, 17.962], [5.507, 2.472, 15.107], [7.767, 4.029, 20.1], [0.508, 6.875, 25.227], [9.335, 4.067, 22.055], [3.955, 2.697, 21.492], [9.258, 0.467, 25.651], [9.21, 9.377, 21.925], [7.512, 5.4, 23.844], [2.257, 4.286, 24.134], [4.012, 2.876, 23.648], [5.472, 0.299, 11.366], [3.911, 7.033, 16.735], [6.096, 9.662, 13.711], [3.983, 4.66, 16.805], [4.473, 6.55, 14.553], [2.36, 7.638, 13.58], [5.857, 5.273, 19.858], [7.164, 3.447, 16.124], [7.783, 5.766, 15.714], [0.037, 2.3, 14.047], [0.082, 3.106, 11.909], [5.897, 6.813, 21.596], [7.497, 8.174, 17.762], [1.86, 5.799, 10.583], [9.951, 5.032, 18.165], [4.408, 5.529, 10.812], [10.379, 3.593, 15.956], [3.619, 8.06, 10.459], [4.029, 1.391, 19.631], [0.175, 1.533, 19.587], [4.063, 9.341, 20.042], [5.692, 6.784, 18.21], [5.926, 3.361, 17.992], [2.108, 5.381, 19.378], [10.265, 5.874, 15.871], [6.618, 7.146, 14.181], [0.865, 9.16, 17.009], [3.744, 4.056, 14.611], [2.122, 2.655, 14.162], [7.505, 1.283, 19.946], [9.183, 6.812, 21.909], [2.84, 8.766, 15.663], [1.98, 6.054, 15.295], [6.054, 4.534, 13.587], [5.271, 0.132, 15.779], [3.688, 6.556, 20.355]]}, "run_times": ["melt and quench of 2 cells with the learned potential PET-MAD, 64 runs (180 atoms): 2,198 to 5,347 s each on 4 vCPUs (AMD EPYC, Intel Xeon).", "r²SCAN relaxation, 127 runs (180 atoms): 214 to 1,680 s each on 16 vCPUs (AMD EPYC, Intel Xeon).", "HSE06 single point, 4 runs (180 atoms): 546 to 1,137 s each on 16 vCPUs (AMD EPYC, Intel Xeon)."]}